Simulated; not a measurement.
{"formula": "RbNaF2", "space_group": "P4/nmm", "property": "refractive index and optical absorption", "method": {"name": "r²SCAN by independent particles, moved to HSE06's gap, without excitons, local fields, phonons or spin–orbit coupling", "program": "dft", "known_error": "In our tests on 54 crystals with direct gaps over 1.2 eV, it missed the refractive index measured below the gap by 3% on average, while Abbe numbers were about a quarter too high, and absorption near the edge was often only half the measured."}, "notes": ["The onsets rest on HSE06's gap, which is too narrow in such halides, and leave out excitons, which lower a real edge and so take back part of that error. In our tests on five, that gap lay from 1.5 eV under the measured edge of absorption to 0.3 above it.", "The remaining notes are on the crystal's structure and ground state.", "The gap of a halide in r²SCAN is typically 25 to 35% too narrow, by our tests."], "values": {"refractive_index_at_long_wavelengths": 1.39, "electronic_permittivity": 1.92, "refractive_index_at_589_nm": 1.39, "refractive_index_at_589_nm_by_polarisation": {"across c": 1.39, "along c": 1.4}, "birefringence_at_long_wavelengths": 0.01, "birefringence_at_589_nm": 0.01, "abbe_number": 92, "onset_of_direct_absorption_at_1_per_μm_eV": 7.82, "onset_above_band_gap_eV": 0.07, "onset_of_direct_absorption_at_10_per_μm_eV": 8.58, "direct_absorption_at_589_nm_per_μm": 0, "efficiency_of_an_ideal_solar_cell_0.5_μm_thick_by_direct_absorption_percent": 0.0}, "structure": {"origin_choice": 2, "cell": {"a": 4.169, "c": 8.23}, "sites": [["Rb", "2c", 0.25, 0.25, 0.3216], ["Na", "2c", 0.25, 0.25, 0.9151], ["F", "2a", 0.75, 0.25, 0], ["F", "2c", 0.25, 0.25, 0.6505]], "relaxed_in": "r²SCAN", "starting_structure": "a calculated one from the Alexandria database"}, "ground_state": {"method": "r²SCAN", "program": "dft", "energy_above_hull_meV_per_atom": 46, "magnetic_order": "none"}, "notes_on_the_results": {"notes": ["Every transition is moved up by 1.29 eV, which makes the least direct gap 7.77 eV, as in HSE06. The band gap in HSE06 is 7.75 eV, and without phonons nothing is absorbed between the two.", "The transition across r²SCAN's least direct gap, at Γ, is allowed: its Kane energy 2|p|²/m is 1.73 eV, as a mean over polarisations (2.6 across c and 0.00 along c). That is summed over the 2 transitions within about 0.03 eV of the lowest. Another strong transition lies only 0.13 eV higher, and isn't counted.", "Some polarisation reaches 1 per μm at 7.79 eV, and at 7.93 eV all of them do, a spread of 0.14 eV. By axis, it is first reached at 7.79 eV across c and 7.93 eV along c.", "Up to 15 eV, the mean ε₂, smoothed by 0.1 eV, has peaks of 1.5 at 11.8 eV, 0.95 at 13.8 eV and 0.82 at 14.7 eV."]}, "run_times": {"this_property": ["HSE06 single point with band energies (8 atoms, 75 k-points, bands at 6 k-points): 15 s on 16 vCPUs (Intel Xeon).", "r²SCAN single point with independent-particle optics (8 atoms, 128 k-points, 64 bands, k·p interpolation between the k-points): 29 s on 4 vCPUs (Intel Xeon).", "r²SCAN single point with independent-particle optics (8 atoms, 128 k-points, 1 k-point for the optics, 20 empty bands): 8 s on 4 vCPUs (Intel Xeon).", "Together these used 6.5 vCPU-minutes."]}}